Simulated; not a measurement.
{"material": "HfO2 with Ba on 6.25% of the cation sites and compensating vacancies on 3.12% of the O sites, as a (111) film at -2% biaxial strain", "series": ["HfO2 with n Ba on cation sites and n anion vacancies, in a cell of 32 formula units, as a (111) film at -2% strain: the number n changes", "Fluorite oxides with 2 Ba on cation sites and 2 anion vacancies, in a cell of 32 formula units, as a (111) film at -2% strain: the host changes", "HfO2 with 2 X on cation sites and 2 anion vacancies, in a cell of 32 formula units, as a (111) film at -2% strain: the element X changes", "HfO2 with 2 Ba on cation sites and 2 anion vacancies, in a cell of 32 formula units, as a (111) film: the strain changes"], "method": "Plane-wave PAW DFT in our DFT code, with static nuclei, in a neutral periodic cell of 32 formula units, Hf30Ba2O62. Structures were searched with the learned potential PET-MAD, which also proposed the steps, and relaxed on r²SCAN+rVV10's forces at the k-point (¼, ¼, ¼). Values in r²SCAN, PBEsol and LDA are each relaxed again in that functional, on its own lattice, and HSE06's are single points on the r²SCAN+rVV10 structures. Energies, gaps and charges are taken on four k-points that include Γ, after a search for lower electronic states, which also tries spin in the main method, and in the others if the gap is narrow. A gap is between the last filled and the first empty level there, a defect's included. The smooth cutoff is centred at 570 eV, or 510 eV in HSE06. The film is a bulk cell with no surfaces, whose plane is held at this strain from the same composition's stress-free polar phase (positive is tensile). It can stretch and shear out of that plane. The polar phase's long axis is a, its polar and spacer layers alternate along b, and its polar axis is c. Space groups are those of the pure oxides. Each phase was tested for a plateau by relaxing its atoms further, towards 0.001 eV/Å, and then its cell if they moved, and any fall of over 0.5 meV per formula unit was kept. The cations are in one fixed quasi-random arrangement. Coordinations are Hoppe's effective ones, with their weighted bond lengths. PET-MAD tried each compensating vacancy or guest anion on each site in turn, separately in each stress-free phase. With several such vacancies that reaches only a few of their arrangements, so a phase's lowest one may lie several to tens of meV per formula unit under the one that is given. The search for the tetragonal phase leans against forms in which Hf and Zr lose their eighth bond, and of two searches for a sevenfold phase, one that keeps it whole is preferred to one that half collapses. Each rival phase is clamped to the same plane, in the lowest of the orientations that fit it best. The polar phase has the film's named orientation, and is listed again in its own lowest one, which is the fair match for its rivals. Lattices are in the first one's axes. The orientations that are tried follow the pure phase's shape and symmetry, so with dopants or vacancies an untried one can lie lower. The other methods keep the main one's orientations, which needn't be their lowest, as the functionals differ in how far they favour a denser one. A phase that wasn't found may last in an orientation that fits less well. Two cells' levels are lined up by the mean electrostatic potential at their O atoms. There is no vibrational, surface or interface energy.", "known_errors": ["The checks against measurements give mean differences, for r²SCAN+rVV10 unless another method is named. Our marks were set beforehand. A value's is in brackets, and changes between compositions or stresses have to be within 50% of their size, with 80% going the right way.", "The polar phase's lattice constants, against measured ones of HfO2 with Ce, Y or Zr and of ZrO2: 0.6% off on 16 values (mark 1%). This met our marks.", "The HSE06 gap, against a film of Hf0.5Zr0.5O2: 6% too high on 1 value (mark 10%). This met our marks.", "The tetragonal phase's energy over the monoclinic's at 0 K, against the heats of that change in hot HfO2 and ZrO2: 28% too high on 2 values (mark 30%); the change is 98% off. This missed our marks.", "Whether the dopants with which one lab found a high remanent polarisation (Y, La, Sr, Ba, Nd, Sm and Er) favour polar over monoclinic HfO2, at 6.25%, more than those with a low one (Al, Ga, In, Mg, Co and Ni): 42 of 42 pairs go the right way. This met our marks. The order within either group wasn't tested.", "Which way HfO2's phases move with more Y, Sr, Ba, Mg or Ce, against experiment: 5 of 6 go the right way. This met our marks. The wrong one is Mg's.", "Other dopants weren't checked, nor the effects of vacancies or strain.", "VASP's r²SCAN+rVV10 differs by 6% on 23 energies (of 36 meV per formula unit on average).", "In undoped crystals, on 33 energies (of 47 meV per formula unit on average), the differences from the RPA are 6% for r²SCAN+rVV10, 33% for r²SCAN, 13% for PBEsol, 35% for LDA and 50% for HSE06.", "A doped cell's stress-free phases are searched twice, the second time harder. So a lower form may remain.", "Another quasi-random arrangement of the dopants changed 84 energies between phases by 24% on average, and 28 meV per formula unit at most."], "doubts": ["Some of these results are doubtful; see the notes after them."], "phases": {"polar orthorhombic (Pca2₁)": {"search": "PET-MAD relaxed 17 starts, of which 17 kept this phase, and r²SCAN+rVV10 refined 1.", "lowest_sites_found": [{"what": "anion vacancy", "bonded_sites": ["Ba", "Hf", "Hf"], "nearest_dopant_A": 2.0, "nearest_vacancy_A": 6.8}, {"what": "anion vacancy", "bonded_sites": ["Ba", "Hf", "Hf"], "nearest_dopant_A": 2.0, "nearest_vacancy_A": 6.8}]}, "monoclinic (P2₁/c)": {"search": "PET-MAD relaxed 18 starts, of which 15 kept this phase, and r²SCAN+rVV10 refined 1.", "lowest_sites_found": [{"what": "anion vacancy", "bonded_sites": ["Ba", "Hf", "Hf"], "nearest_dopant_A": 2.0, "nearest_vacancy_A": 5.6}, {"what": "anion vacancy", "bonded_sites": ["Ba", "Hf", "Hf"], "nearest_dopant_A": 2.0, "nearest_vacancy_A": 5.6}]}, "antipolar orthorhombic (Pbca)": {"search": "PET-MAD relaxed 20 starts, of which 19 kept this phase, and r²SCAN+rVV10 refined 2.", "lowest_sites_found": [{"what": "anion vacancy", "bonded_sites": ["Ba", "Hf", "Hf"], "nearest_dopant_A": 2.0, "nearest_vacancy_A": 6.4}, {"what": "anion vacancy", "bonded_sites": ["Ba", "Hf", "Hf"], "nearest_dopant_A": 2.0, "nearest_vacancy_A": 6.4}]}, "tetragonal (P4₂/nmc)": {"search": "PET-MAD relaxed 19 starts, of which 17 kept this phase, and r²SCAN+rVV10 refined 1.", "not_found": "In r²SCAN+rVV10 it distorted past our own limits for counting it as that phase. It ended 0.42 Å rms from the pure tetragonal phase, with 5 atoms over 0.7 Å from its sites, and 21% of the way to the antipolar phase. That end lies at -20.2 meV per formula unit from the polar phase."}, "non-polar orthorhombic (Pbcn)": {"search": "PET-MAD relaxed 6 starts, of which 0 kept this phase, and r²SCAN+rVV10 refined 1.", "not_found": "In r²SCAN+rVV10 it relaxed to a structure nearer to the tetragonal phase. It ended 0.31 Å rms from the pure tetragonal phase, with 0 atoms over 0.7 Å from its sites, and 11% of the way to the antipolar phase. That end lies at +49.4 meV per formula unit from the polar phase."}, "best-oriented polar": {"search": "PET-MAD relaxed 20 starts, of which 20 kept this phase, and r²SCAN+rVV10 refined 3."}}, "notes_on_the_results": {"doubts": ["The cell that is listed as the monoclinic phase is strongly distorted, and lies 37% of the way to the tetragonal phase.", "In LDA, the monoclinic phase relaxed to a structure nearer to the tetragonal phase. It ended 0.41 Å rms from the pure tetragonal phase, with 6 atoms over 0.7 Å from its sites, and 40% of the way to the monoclinic phase."]}, "run_times": ["one phase's search with PET-MAD, and its r²SCAN+rVV10 relaxations in our DFT code, 5 runs (94 atoms): 995 to 1,939 s each on 4 vCPUs (AMD EPYC).", "one phase's search with PET-MAD, and its r²SCAN+rVV10 relaxations in our DFT code, 5 runs (94 atoms): 2,187 to 3,698 s each on 8 vCPUs (AMD EPYC).", "tighter r²SCAN+rVV10 relaxations of the phases in our DFT code, 5 runs (94 atoms): 53 to 91 s each on 8 vCPUs (AMD EPYC, AMD EPYC 9755).", "one phase's r²SCAN+rVV10 relaxations in our DFT code as a clamped film, with starts and steps from PET-MAD, 6 runs (94 atoms): 317 to 653 s each on 8 vCPUs (AMD EPYC, AMD EPYC 9755, Intel Xeon).", "r²SCAN+rVV10 single points in our DFT code, with a search for lower electronic states and Bader charges (94 atoms): 1,882 s on 8 vCPUs (AMD EPYC 9755).", "the phases, bands and saddle relaxed again in r²SCAN, in our DFT code, with steps from PET-MAD (94 atoms): 884 s on 8 vCPUs (AMD EPYC 9755).", "tighter r²SCAN relaxations of the phases in our DFT code (94 atoms): 240 s on 8 vCPUs (AMD EPYC 9755).", "r²SCAN single points in our DFT code, with a search for lower electronic states (94 atoms): 793 s on 8 vCPUs (AMD EPYC 9755).", "the phases, bands and saddle relaxed again in PBEsol, in our DFT code, with steps from PET-MAD (94 atoms): 761 s on 8 vCPUs (AMD EPYC 9755).", "tighter PBEsol relaxations of the phases in our DFT code (94 atoms): 208 s on 8 vCPUs (AMD EPYC 9755).", "PBEsol single points in our DFT code, with a search for lower electronic states (94 atoms): 150 s on 8 vCPUs (AMD EPYC 9755).", "the phases, bands and saddle relaxed again in LDA, in our DFT code, with steps from PET-MAD (94 atoms): 872 s on 8 vCPUs (AMD EPYC 9755).", "tighter LDA relaxations of the phases in our DFT code (94 atoms): 133 s on 8 vCPUs (AMD EPYC 9755).", "LDA single points in our DFT code, with a search for lower electronic states (94 atoms): 124 s on 8 vCPUs (AMD EPYC 9755).", "HSE06 single points in our DFT code, with a search for lower electronic states (94 atoms): 53 s on one H100."]}